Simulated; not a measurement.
{"formula": "K2NaLiI4", "space_group": "Imma", "property": "orbital make-up of the electronic states", "method": {"name": "r²SCAN+rVV10, with Löwdin's projections of the states", "program": "our DFT code", "known_error": "In our tests on 61 crystals, our DFT code and VASP agreed within 0.05 eV on a centre and 1 point on a share nine times in ten, but another choice of orbitals often changes a share by 10 to 60% of itself, and typically moves a centre by 0.1 eV, or by 0.3 for an early metal's d and 0.7 for a metal's p."}, "notes": ["Our DFT code projects the states on free atoms' orbitals, made orthogonal by Löwdin's method, and our own script averages over energy, so counts and shares are approximate.", "A shell's centre is the mean energy of the middle 80% of its filled states, over all its element's atoms, and its marks are the means around their 10% and 90% points. Its count includes its share of the bonds, so a formally empty shell has one too.", "Energies are from the valence-band top, and states are counted down to −17 eV. A shell may have gaps between its marks, so its centre is a mean and needn't be a level. Weight in a distant band can pull a mark far out, and the centre too.", "The shares of the highest filled and the lowest empty state are means over any states that are degenerate with them. Those within 0.3 eV can differ, since a flatter band nearby can outweigh that state.", "These states are calculated without spin–orbit coupling, which would split I 5p.", "The remaining notes are on the crystal's structure and ground state.", "The gap of a halide in r²SCAN+rVV10 is typically 25 to 35% too narrow, by our tests.", "With spin–orbit coupling a gap in r²SCAN+rVV10 is usually too narrow, so it needn't be nearer the real one than the gap without."], "caution": "Some of these results are doubtful; see the notes after them.", "structure": {"cell": {"a": 9.298, "b": 9.395, "c": 13.205}, "sites": [["K", "4a", 0, 0, 0], ["K", "4c", 0.25, 0.25, 0.25], ["Na", "4b", 0, 0, 0.5], ["Li", "4d", 0.25, 0.25, 0.75], ["I", "8h", 0, 0.0258, 0.7425], ["I", "8i", 0.2344, 0.25, 0.514]], "relaxed_in": "r²SCAN+rVV10", "starting_structure": "a calculated one from the Alexandria database"}, "values": {"filled_shells": {"K 3p": {"electrons_per_atom": 6.0, "centre_eV": -12.45, "lower_mark_eV": -12.6, "upper_mark_eV": -12.2}, "I 5p": {"electrons_per_atom": 5.7, "centre_eV": -0.86, "lower_mark_eV": -1.7, "upper_mark_eV": -0.3}}, "shares_within_0.3_eV_of_the_valence_band_top_percent": {"I 5p": 99, "the rest": 1}, "shares_within_0.3_eV_of_the_conduction_band_bottom_percent": {"I 5p": 3, "the rest": 97}, "shares_of_the_highest_filled_state_percent": {"I 5p": 99, "the rest": 1}, "shares_of_the_lowest_empty_state_percent": {"the rest": 100}}, "ground_state": {"method": "r²SCAN+rVV10", "program": "our DFT code", "energy_above_hull_meV_per_atom": 26, "magnetic_order": "none"}, "notes_on_the_results": {"notes": ["The highest energy at which K 3p holds most of the states is −12.28 eV, and the next band begins 1.00 eV above that.", "The rest of the states lies in shells that aren't named, such as most elements' outer s, or in no orbital, as between the atoms. At the conduction-band bottom it is so large that the named shells are a poor description. Most metals' empty p shells aren't projected on, so their neighbours' counts and shares take in part of that weight."]}, "run_times": {"this_property": ["Our DFT code, r²SCAN+rVV10 single point with density of states (16 atoms, 4×4×4 k-mesh, 8×8×8 k-mesh for the density of states): 72 s on 16 vCPUs (Intel Xeon)."]}}